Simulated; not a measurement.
{"formula": "YFeRhGe2", "space_group": "I-4m2", "property": "magnetocrystalline anisotropy and orbital moments", "method": {"name": "r²SCAN with spin–orbit coupling, in the projected form, by second variation, summed by tetrahedra", "program": "dft", "known_error": "On 20 ferromagnetic metals in our tests, given their measured structures and orders, it had the measured easy direction for 16 and the anisotropy constant within a factor of two for 10, but another order can reverse its sign. r²SCAN has no unique form for spins that can tilt. On 60 random magnets with small cells, in the DFT code but with smearing, older PAW data and coarser k-meshes, the spin–orbit part in its multicollinear form, which we trust less, differed from the projected form's by a median of 21%, and had the other sign for 6. In the projected form, second variation came within 10% of self-consistent runs for 56 of the 58 of those that had both."}, "notes": ["In the calculated order, spins are opposed in all of the Fe–Fe pairs at 4.05 Å and in none at 5.73 Å. The real crystal's pattern can be another.", "The anisotropy is for 0 K, and includes the dipolar energy. We haven't tested the orbital moments against measurements.", "The remaining notes are on the crystal's structure and ground state.", "r²SCAN puts the magnetic metals Cr, Fe and Co too low in energy beside many of their compounds, so one that has been made can seem unstable, most of all where that element is among its competing phases.", "r²SCAN can give a metal moments that are too large, or that the real one lacks, and can choose the wrong order."], "caution": "Some of these results are doubtful; see the notes after them.", "structure": {"cell": {"a": 4.051, "c": 10.496}, "sites": [["Y", "2a", 0, 0, 0], ["Fe", "2c", 0, 0.5, 0.25], ["Rh", "2d", 0, 0.5, 0.75], ["Ge", "4e", 0, 0, 0.3807]], "relaxed_in": "r²SCAN", "starting_structure": "a calculated one from the Open Quantum Materials Database"}, "values": {"anisotropy_constant_MJ_per_m3": 0.086, "anisotropy_energy_meV_per_magnetic_atom": 0.046, "easy_axis": "c", "hard_axis": "[110]", "direction_is_clear_of_the_k_point_error": false, "orbital_moments_μB": {"spins along c": {"Fe": 0.054, "Rh": 0.014}, "spins along [1 −1 0]": {"Fe": 0.07, "Rh": 0.011}}}, "ground_state": {"method": "r²SCAN", "program": "dft", "energy_above_hull_meV_per_atom": 48, "magnetic_order": "antiferromagnetic"}, "notes_on_the_results": {"notes": ["Spin–orbit coupling is added to the collinear state by second variation. In r²SCAN the spin moments within atomic spheres are Fe ±2.86, Rh ±0.15 μB.", "The easiest direction comes out as c. Spins along [1 −1 0] cost 0.046 meV per magnetic atom more, and along [110], the hardest, 0.069. The barrier between the first two is K = 0.086 MJ/m³, to within about 0.048 from the k-points and how they are summed. K is too near its error, so which direction is easier isn't settled. The order has less symmetry than the crystal, and this is for the domain whose spins are reversed by the shortest step along [1 −1 1] and kept by that along [111].", "In meV per magnetic atom, the energy along [1 −1 0] less that along c is made of +0.041 from spin–orbit coupling in second variation with smearing, +0.000 from removing the smearing and +0.005 from the dipolar fields between the atoms (without a sample's shape). Half the change in each element's spin–orbit energy is Y −0.033, Fe −0.251, Rh +0.408, Ge −0.069. That splits what two elements cause together equally between them, and would add up to the first part if second order were exact.", "Orbital moments are means over a site's atoms, projected on orthogonalised (Löwdin) atomic orbitals, in second variation, and positive where parallel to the atom's spin.", "The elements' parts nearly cancel, so second variation may be far off a self-consistent result.", "The dipolar part is summed over the spin density of the run without spin–orbit coupling. It leaves out each atom's field on itself, taking an atom to be all the points that lie nearest to it. With touching spheres as the atoms, it would be +0.004 meV per magnetic atom, in place of +0.005.", "In its projected form, r²SCAN sees the spin density only along the direction that is being tested, so a tilt of the spins away from that direction has no exchange field.", "The finest k-mesh has 2,048 points. The directions' energies are summed on it by tetrahedra, which have no smearing but converge more slowly with the k-mesh. The density, the spin and orbital moments and the elements' shares have a Gaussian smearing of 0.1 eV. The PAW data and the cutoff, of 561 eV, are the defaults of the DFT code.", "The remaining notes are on the crystal's structure and ground state.", "In its magnetic order, a distortion strains the crystal by up to 1.0%, which is averaged out in the structure that is given."]}, "run_times": {"this_property": ["r²SCAN single point (10 atoms, 256 k-points, spin-polarised): 4.6 min on 4 vCPUs (Intel Xeon).", "NumPy and SciPy, dipolar sum over the spin density: 24 s on 4 vCPUs (Intel Xeon).", "r²SCAN single point with force-theorem magnetic anisotropy, continued from the converged state, 2 runs (10 atoms, 256 k-points, spin-polarised): 4.5 min and 28 min (2,048-point k-mesh for the non-self-consistent bands) on 4 vCPUs (Intel Xeon).", "Together these used 2.5 vCPU-hours."]}}